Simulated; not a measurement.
{"formula": "TaTe2", "space_group": "P6_3/mmc", "property": "one free layer's structure and bands, and the energy to peel it off the crystal", "of": {"layer": "kind 2 of 2"}, "method": {"name": "r²SCAN+rVV10, with HSE06 for the gap that is marked so", "program": "dft", "known_error": "Layers with moments or a Hubbard U are all but untested against measurement, and in our tests of r²SCAN+rVV10 on others its exfoliation energies lay within the wide scatter of measurements for three crystals and 35% under the one measurement for a fourth, the gaps of 11 monolayers were on average a fifth narrower than tunnelling spectra give on a substrate (which itself narrows them), and the ionisation energies of three dichalcogenides were within 0.15 eV of the usual values on a substrate, so that with the narrow gaps their affinities came out 0.4 to 0.6 eV too large, while wide-gap BN's ionisation energy was 1.5 eV too small. Those tests were all without HSE06."}, "notes": ["The gap is called direct or indirect in the zone of the layer's magnetic cell.", "The layer's other figures leave out spin–orbit coupling.", "The free layer keeps the order of spins that it has within the crystal, and no other was tried.", "The crystal has layers of more than one kind, which stay unlike when they are free, so the energies and the spacing are their means.", "The shortest contact between the crystal's layers is Te–Te.", "The layer was relaxed with about 14 Å of vacuum between its images, keeping its symmetry, and wasn't tested for distortions or unstable vibrations. Its cell is converged to about 0.3% by its stress, with any steps made between relaxations in fixed cells.", "The space group and the ground state are the bulk crystal's, as are the sizes of the errors in the later notes, though their warnings about the method hold for the layer too.", "The remaining notes are on the crystal's structure and ground state.", "The magnetic orders were compared without spin–orbit coupling, which is strong on Ta, and can change which is lowest.", "r²SCAN+rVV10 can give a metal moments that are too large, or that the real one lacks, and can choose the wrong order."], "caution": "Some of these results are doubtful; see the notes after them.", "values": {"exfoliation_energy_meV_per_Å2": 24.0, "exfoliation_energy_meV_per_atom": 95, "layer_band_gap_eV": 0.28, "layer_gap_is_direct": false, "layer_least_direct_gap_eV": 0.42, "layer_valence_top_at": "S", "layer_conduction_bottom_at": "Γ", "layer_band_gap_hse06_eV": 0.57, "layer_band_gap_with_spin_orbit_eV": 0.13, "layer_ionisation_energy_eV": 5.25, "layer_electron_affinity_eV": 4.97, "layer_magnetic_order": "antiferromagnetic", "layer_thickness_between_outermost_nuclei_Å": 3.66, "layer_strain_when_freed_percent": {"least": -0.5, "greatest": 0.0}, "layer_spacing_in_the_crystal_Å": 6.91, "shortest_contact_between_layers_Å": 3.93}, "structure": {"free_layer": {"layer_group_in_its_standard_setting": "pm2m", "cell": {"a": 3.699, "b": 12.737, "gamma": 90.0}, "columns": ["element", "x", "y", "height_Å", "moment_within_its_sphere_μB"], "atoms": [["Ta", 0.0, 0.0845, 0.0, 0.51], ["Ta", 0.0, 0.5845, 0.0, -0.51], ["Ta", 0.5, 0.3326, 0.0, 0.18], ["Ta", 0.5, 0.8326, 0.0, -0.18], ["Te", 0.5, 0.1667, -1.83, -0.02], ["Te", 0.5, 0.6667, -1.83, 0.02], ["Te", 0.0, 0.4166, -1.809, 0.0], ["Te", 0.0, 0.9166, -1.809, 0.0], ["Te", 0.0, 0.4166, 1.809, 0.0], ["Te", 0.0, 0.9166, 1.809, 0.0], ["Te", 0.5, 0.1667, 1.83, -0.02], ["Te", 0.5, 0.6667, 1.83, 0.02]], "relaxed_in": "r²SCAN+rVV10"}, "bulk_crystal": {"cell": {"a": 3.696, "c": 27.63}, "sites": [["Ta", "2a", 0, 0, 0], ["Ta", "2b", 0, 0, 0.25], ["Te", "4f", "1/3", "2/3", 0.0651], ["Te", "4f", "1/3", "2/3", 0.6847]], "relaxed_in": "r²SCAN+rVV10", "starting_structure": "a calculated one from the Alexandria database"}}, "ground_state": {"method": "r²SCAN+rVV10", "program": "dft", "energy_above_hull_meV_per_atom": 27, "magnetic_order": "antiferromagnetic"}, "notes_on_the_results": {"notes": ["Where the edges lie is less sure than the gap, since other valleys may come close.", "In HSE06, by the DFT code, at the same positions and without spin–orbit coupling, the layer's gap is 0.57 eV. The crystal's gap in HSE06 is zero.", "In the DFT code's r²SCAN+rVV10, the layer's gap is 0.13 eV with spin–orbit coupling and 0.28 eV without. The gaps alone don't show whether it has inverted the bands. The run with the coupling was started with the spins along the layer's normal.", "The cell given is the layer's magnetic one, with 2 times the area of its chemical cell.", "r²SCAN can give a metal moments that the real one lacks, so the layer's may be false, and so may the gap that it has with them.", "The remaining notes are on the crystal's structure and ground state.", "The crystal lies 27 meV per atom above another structure of this formula, one from the Materials Project in space group C2/m."]}, "run_times": {"this_property": ["r²SCAN+rVV10 single point, 11 runs (spin-polarised): from 13 s (12 atoms, 27 k-points, cell with vacuum) to 25 min (48 atoms, 225 k-points) on 16 vCPUs, summing to 79 min.", "r²SCAN+rVV10 single point (3 atoms, 225 k-points, spin-polarised, cell with vacuum): 25 s on 4 vCPUs (Intel Xeon).", "r²SCAN+rVV10 relaxation in a fixed cell, 7 runs (12 atoms, 75 k-points, spin-polarised, cell with vacuum): from 30 s (4 steps) to 46 s (2 steps) on 16 vCPUs, summing to 4.7 min.", "r²SCAN+rVV10 single point with band energies, 8 runs (spin-polarised, cell with vacuum): from 10 s (3 atoms, 225 k-points, bands at 115 k-points) to 1.9 min (12 atoms, 27 k-points, bands at 81 k-points) on 16 vCPUs (Intel Xeon), summing to 7.3 min.", "HSE06 single point with band energies, 6 runs (spin-polarised): from 4.1 min (12 atoms, 10 k-points, bands at 14 k-points, cell with vacuum) to 7.9 min (48 atoms, 6 k-points, bands at 3 k-points) on 32 vCPUs (Intel Xeon), summing to 32 min.", "PBEsol+U single point, 6 runs (4 k-points, spin-polarised): from 14 s (12 atoms, cell with vacuum) to 1.9 min (48 atoms) on 4 vCPUs (Intel Xeon), summing to 6.0 min.", "HSE06 single point (12 atoms, 10 k-points, spin-polarised, cell with vacuum): 56 s on 32 vCPUs (Intel Xeon).", "PBEsol+U search for the lowest filling of the orbitals (48 atoms, 4 k-points, spin-polarised, light settings): 53 min on 16 vCPUs (Intel Xeon).", "r²SCAN+rVV10+SOC single point with band energies, 2 runs (12 atoms, 20 k-points, cell with vacuum): 42 s (bands at 16 k-points) and 57 s (with a search for the band edges over many further k-points) on 16 vCPUs.", "Together these used 57 vCPU-hours."]}}